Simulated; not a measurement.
{"formula": "K3Sr3AlP4", "space_group": "P6_3mc", "property": "spin–orbit splittings at the band edges", "method": {"name": "r²SCAN with spin–orbit coupling", "program": "dft", "known_error": "In our tests on 11 semiconductors with no atom heavier than tellurium, r²SCAN's split-off energies were typically 5% under the measured ones (in Carrier and Wei, arXiv:cond-mat/0403409), while its gaps are usually too narrow, and its spin splittings have had only one test against measurement (Sakano et al., arXiv:1205.3005)."}, "notes": ["The bands, and so the gap, were made self-consistent with spin–orbit coupling, with no atom moved.", "The remaining notes are on the crystal's structure and ground state.", "The gap in r²SCAN+rVV10 is typically 20 to 30% too narrow, by our tests."], "values": {"r²SCAN_gap_without_the_coupling_eV": 1.46, "r²SCAN_gap_with_the_coupling_eV": 1.45, "valence_top_at": "Γ", "conduction_bottom_at": "Γ", "valence_spin_splitting_meV": 0, "valence_spin_splitting_coefficient_α_eV_Å": 0.06, "conduction_spin_splitting_meV": 0, "conduction_spin_splitting_coefficient_α_eV_Å": "under 0.05"}, "structure": {"cell": {"a": 9.904, "c": 7.391}, "sites": [["K", "6c", 0.1347, 0.8653, 0], ["Sr", "6c", 0.4738, 0.5262, 0.3201], ["Al", "2b", "1/3", "2/3", 0.7009], ["P", "2b", "1/3", "2/3", 0.0352], ["P", "6c", 0.2013, 0.7987, 0.5945]], "relaxed_in": "r²SCAN+rVV10", "starting_structure": "a guess, made by putting other elements into another crystal's structure, and relaxing or resizing it with learned potentials"}, "ground_state": {"method": "r²SCAN+rVV10", "program": "dft", "energy_above_hull_meV_per_atom": 0, "magnetic_order": "none"}, "notes_on_the_results": {"notes": ["Without the coupling, neither edge is a threefold level that lies clear of the other bands, so no split-off energy is given.", "Spins at the valence edge: the band's two branches lie within 1 meV of each other. Near Γ they part by 2αk, with a linear coefficient α of 0.06 eV Å across [0 0 1] and next to nothing along it. The spins circle round the point at right angles to k, in Rashba's pattern. Their component along any one axis makes up at most 50% of their squared length, with each direction of k weighted by its splitting squared. Rashba's pattern makes up 100% of the spins' squared length, with the same weights.", "Spins at the conduction edge: the band's two branches lie within 1 meV of each other. Near Γ they have no splitting that is linear in k, or one with a coefficient under 0.05 eV Å."]}, "run_times": {"this_property": ["r²SCAN single point, 2 runs (22 atoms): 38 s (3×3×3 k-mesh) and 40 s (80 k-points) on 4 vCPUs (Intel Xeon).", "r²SCAN single point with band energies (22 atoms, 3×3×3 k-mesh, bands at 40 k-points): 10 s on 16 vCPUs (AMD EPYC).", "r²SCAN single point with band energies (22 atoms, 3×3×3 k-mesh, bands at 3 k-points): 23 s on 4 vCPUs (Intel Xeon).", "r²SCAN+SOC single point with band energies (22 atoms, 3×3×3 k-mesh, with a search for the band edges over many further k-points): 77 s on 16 vCPUs (AMD EPYC).", "Together these used 30 vCPU-minutes."]}}